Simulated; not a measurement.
{"formula": "Sr3MnSi2O8", "space_group": "P-3m1", "property": "orbital make-up of the electronic states", "method": {"name": "r²SCAN+U (U = 1.7 eV on Mn), with Löwdin's projections of the states", "program": "our DFT code", "known_error": "In our tests on eleven compounds of Cr to Ni, VASP's U, which acts on other orbitals than our DFT code's, gave the d states 1 to 9 points more of the valence edge, in one made the lowest empty state another band's, and moved the d states' centre up by up to 0.4 eV and the anion's p down by up to 0.6 in the five where those were compared, while another choice of orbitals often changes a share by 10 to 60% of itself."}, "notes": ["Our DFT code projects the states on free atoms' orbitals, made orthogonal by Löwdin's method, and our own script averages over energy, so counts and shares are approximate.", "A shell's centre is the mean energy of the middle 80% of its filled states, over all its element's atoms, and its marks are the means around their 10% and 90% points. Its count includes its share of the bonds, so a formally empty shell has one too.", "What a shell has below the lowest energy that is counted, as in the 2s bands of N, O and F, is left out, so its count can be short.", "Energies are from the valence-band top, and states are counted down to −12 eV. A shell may have gaps between its marks, so its centre is a mean and needn't be a level. Weight in a distant band can pull a mark far out, and the centre too.", "The U lowers the filled states of the shell that it acts on and raises the empty ones, so these figures depend on its size.", "The shares of the highest filled and the lowest empty state are means over any states that are degenerate with them. Those within 0.3 eV can differ, since a flatter band nearby can outweigh that state.", "The empty d shell of Sr is projected on for the shares, and not for the counts.", "The d shell of Sr is wide enough to take in part of the neighbours' states, so its weight in the filled states can be too high.", "The remaining notes are on the crystal's structure and ground state.", "In our tests on oxides of divalent Mn or Ni, the gap in r²SCAN with a U was mostly too narrow, by up to 1.8 eV.", "r²SCAN+U can choose the wrong magnetic order, or give one to a crystal that really has none."], "caution": "Some of these results are doubtful; see the notes after them.", "structure": {"cell": {"a": 5.519, "c": 6.988}, "sites": [["Sr", "1a", 0, 0, 0], ["Sr", "2d", "1/3", "2/3", 0.3425], ["Mn", "1b", 0, 0, 0.5], ["Si", "2d", "1/3", "2/3", 0.7852], ["O", "2d", "1/3", "2/3", 0.0131], ["O", "6i", 0.1754, 0.8246, 0.6928]], "relaxed_in": "r²SCAN+U (U = 1.7 eV on Mn)", "starting_structure": "a calculated one from the Alexandria database"}, "values": {"filled_shells": {"Mn 3d": {"electrons_per_atom": 5.2, "centre_eV": -2.07, "lower_mark_eV": -5.1, "upper_mark_eV": -0.1}, "Si 3p": {"electrons_per_atom": 0.9, "centre_eV": -4.76, "lower_mark_eV": -5.7, "upper_mark_eV": -2.7}, "O 2p": {"electrons_per_atom": 5.3, "centre_eV": -3.32, "lower_mark_eV": -5.9, "upper_mark_eV": -1.5}}, "shares_within_0.3_eV_of_the_valence_band_top_percent": {"Mn 3d": 61, "O 2p": 32, "Sr 4d": 1, "Si 3p": 1, "the rest": 6}, "shares_within_0.3_eV_of_the_conduction_band_bottom_percent": {"Mn 3d": 11, "Sr 4d": 10, "O 2p": 3, "Si 3p": 1, "the rest": 76}, "shares_of_the_highest_filled_state_percent": {"Mn 3d": 59, "O 2p": 35, "Si 3p": 1, "the rest": 5}, "shares_of_the_lowest_empty_state_percent": {"Sr 4d": 9, "Mn 3d": 7, "Si 3p": 1, "O 2p": 1, "the rest": 82}}, "ground_state": {"method": "r²SCAN+U", "program": "our DFT code", "energy_above_hull_meV_per_atom": 15, "magnetic_order": "antiferromagnetic"}, "notes_on_the_results": {"notes": ["The rest of the states lies in shells that aren't named, such as most elements' outer s, or in no orbital, as between the atoms. At the conduction-band bottom it is so large that the named shells are a poor description. Most metals' empty p shells aren't projected on, so their neighbours' counts and shares take in part of that weight."]}, "run_times": {"this_property": ["Our DFT code, r²SCAN+U single point with density of states, 2 runs (28 atoms, 60 k-points, 480-point k-mesh for the density of states, spin-polarised): 2.0 to 2.1 min each on 16 vCPUs (AMD EPYC).", "Of these, the runs added for the analysis of the shells (methods run: r²SCAN+U) used 32 vCPU-minutes.", "Of these, the runs added for the analysis of the band edges (methods run: r²SCAN+U) used 34 vCPU-minutes.", "A calculation may also rest on runs that weren't added for it."]}}